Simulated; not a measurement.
{"formula": "Nb6W5Mo", "space_group": "Immm", "property": "relaxed structure and formation energy", "method": {"name": "r²SCAN", "program": "our DFT code", "known_error": "On alloys and other crystals with few anions or none in our tests, it missed measured formation enthalpies by 0.05 eV per atom and volumes by 1.5% on average. Its competing phases and elements may have used any of our builds. Put on one zero, their energies agreed within 0.13 meV per atom in nine of ten, but about one magnetic run in fifty ended in another state."}, "notes": ["A learned potential took the relaxation's first steps, and DFT finished it. No distortion of lower symmetry was looked for, except any that an order of spins or orbitals brings, so the crystal may be unstable against one.", "The values with spin–orbit coupling rest on a further run, with no atom moved. All the others leave it out. In our tests on six compounds, our DFT code and VASP differed by 0.01 eV per atom on average in the coupling's effect on the formation energy.", "The hull is built from a list of measured and predicted phases of these elements, in the same method. Most of those were relaxed by a learned potential and then loosely by DFT, which in a few left the potential's cell as it was.", "In our tests the cohesive energies of 22 transition metals missed by 0.4 eV per atom on average, and a compound carries its elements' errors in proportion.", "The states at the Fermi level are averaged over about 0.1 eV.", "A label such as Nb1 counts that element's sites, in the structure's order.", "The formation energy is relative to bcc Nb, bcc W and bcc Mo.", "Our list of phases has no other structure of this formula, so none was compared."], "structure": {"cell": {"a": 4.561, "b": 6.445, "c": 13.681}, "sites": [["Nb", "4g", 0, 0.2507, 0], ["Nb", "8l", 0, 0.2496, 0.3336], ["W", "2b", 0, 0.5, 0.5], ["W", "4i", 0, 0, 0.1665], ["W", "4j", 0.5, 0, 0.3326], ["Mo", "2c", 0.5, 0.5, 0]], "relaxed_in": "r²SCAN", "before_relaxation": {"source": "a calculated one from the Alexandria database", "space_group": "Immm", "cell": {"a": 4.583, "b": 6.476, "c": 13.761}, "sites": [["Nb", "4g", 0, 0.2507, 0], ["Nb", "8l", 0, 0.2496, 0.3336], ["W", "2b", 0, 0.5, 0.5], ["W", "4i", 0, 0, 0.1664], ["W", "4j", 0.5, 0, 0.3327], ["Mo", "2c", 0.5, 0.5, 0]]}}, "values": {"formation_energy_eV_per_atom": -0.05, "energy_above_hull_meV_per_atom": 21, "cohesive_energy_eV_per_atom": 7.06, "band_gap_eV": 0.0, "states_at_fermi_level_per_eV_per_atom": 0.57, "unenhanced_sommerfeld_coefficient_mJ_per_K2_per_mol_of_atoms": 1.35, "density_g_per_cm3": 12.99, "volume_Å3_per_atom": 16.76, "magnetic_order": "none", "formation_energy_with_spin_orbit_eV_per_atom": -0.038, "band_gap_with_spin_orbit_eV": 0.0, "states_at_fermi_level_with_spin_orbit_per_eV_per_atom": 0.57, "dimensions_of_bonding": 3, "is_polar": false, "nearest_neighbours_Å": {"Nb–Mo": 2.79, "Nb–W": 2.79}, "neighbours": {"Nb1": "2 Mo at 2.79 Å, 6 W (4 at 2.79 and 2 at 2.80 Å) and 6 Nb (1 at 3.21, 4 at 3.22 and 1 at 3.23 Å)", "Nb2": "1 Mo at 2.79 Å, 7 W (6 at 2.79 and 1 at 2.80 Å) and 6 Nb (3 at 3.22 and 3 at 3.23 Å)", "W1": "8 Nb at 2.79 Å, 2 Mo at 3.22 Å and 4 W at 3.22 Å", "W2": "8 Nb (6 at 2.79 and 2 at 2.80 Å) and 6 W at 3.22 Å", "W3": "8 Nb (6 at 2.79 and 2 at 2.80 Å), 4 W at 3.22 Å and 2 Mo at 3.23 Å", "Mo": "8 Nb at 2.79 Å and 6 W (2 at 3.22 and 4 at 3.23 Å)"}, "lowest_mixture_of_other_formulas": [{"formula": "NbW", "space_group": "Fd-3m", "share_of_atoms": 0.803, "formation_energy_eV_per_atom": -0.058, "structure_is_from": "OQMD"}, {"formula": "Nb5Mo4", "space_group": "P-3m1", "share_of_atoms": 0.136, "formation_energy_eV_per_atom": -0.125, "structure_is_by_analogy": true}, {"formula": "Nb3W2Mo3", "space_group": "Immm", "share_of_atoms": 0.061, "formation_energy_eV_per_atom": -0.117, "structure_is_by_analogy": true}], "energy_above_that_mixture_meV_per_atom": 21}, "notes_on_the_results": {"notes": ["No lower state came from starting with parallel spins."]}, "run_times": {"relaxation_and_ground_state": ["The learned potential PET-MAD, first guess at the structure, which DFT may not use (12 atoms): 9 s on 4 vCPUs (AMD EPYC).", "Our DFT code, r²SCAN single point, 4 runs (12 atoms): from 13 s (160 k-points, light settings) to 31 s (160 k-points, spin-polarised, light settings) on 4 vCPUs (Intel Xeon), summing to 85 s.", "Our DFT code, r²SCAN single point (12 atoms, 480 k-points): 16 s on 16 vCPUs (Intel Xeon).", "Our DFT code, r²SCAN relaxation (12 atoms, 192 k-points, 5 steps): 9 s on 16 vCPUs (AMD EPYC).", "Our DFT code, r²SCAN single point with band energies (12 atoms, 240 k-points, bands at 194 k-points): 17 s on 16 vCPUs (Intel Xeon).", "Our DFT code, r²SCAN single point with density of states (12 atoms, 135 k-points, 1,080-point k-mesh for the density of states): 6 s on 16 vCPUs (AMD EPYC).", "Our DFT code, r²SCAN+SOC single point with density of states (12 atoms, 135 k-points, 1,080-point k-mesh for the density of states): 53 s on 16 vCPUs (Intel Xeon).", "Together these used 33 vCPU-minutes."]}}